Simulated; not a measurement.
{"formula": "Y2Mo4O15", "space_group": "P2_1/c", "property": "relaxed structure and ground state", "method": {"name": "r²SCAN+D3", "program": "dft", "in_general": "The crystal is relaxed with density functional theory in a plane-wave PAW code, using r²SCAN+D3, with spin. That is r²SCAN, a meta-GGA functional, with the D3(BJ) correction for dispersion forces. DFT starts from a learned potential's guess (PET-MAD or PET-OMat) where that lies near the starting structure, and from the starting structure too where the guess goes far. A few collinear magnetic orders are tried wherever a moment survives, and the relaxation keeps the starting symmetry unless such an order lowers it. All this is at 0 K, for perfectly ordered crystals, without zero-point energy, spin–orbit coupling or a Hubbard U. D3 adds an attraction between pairs of atoms, whose strength goes by their elements and their numbers of neighbours. It is used with Becke–Johnson damping and without its three-body term. D4 has one, but its pair terms differ too, since they depend on charges and have other fitted numbers. In the binding between layers, chains or molecules, that difference outweighed the triples in about half of 38 crystals that we compared. For some elements the pairs' strength can change abruptly with the number of neighbours, which put steps of up to 75 meV per atom in the energies of their measured crystals as we scaled the cells. Such steps turned up with Cr, Mn, Fe, Co, Ni, Ge, Mo, Tc, Ru, Pd, In, Sn, W, Re, Tl and Pb, though seldom with some of them."}, "notes": ["The dispersion term of r²SCAN+D3 can change abruptly with an atom's number of neighbours. As we scaled measured crystals' cells, this put steps of up to 13 meV per atom in the energies of some with Mo. We didn't check this crystal or its elements' references for such a step. One could make its cell and energy wrong."], "caution": "Some of these results are doubtful; see the notes after them.", "values": {"volume_Å3_per_atom": 15.63, "density_g_per_cm3": 4.06, "formation_energy_eV_per_atom": -2.609, "band_gap_eV": 3.77, "least_direct_gap_eV": 3.81, "magnetic_order": "none"}, "structure": {"cell": {"a": 6.763, "b": 9.588, "c": 10.507, "beta": 105.56}, "sites": [["Y", "4e", 0.2864, 0.0225, 0.7233], ["Mo", "4e", 0.1199, 0.0979, 0.1555], ["Mo", "4e", 0.4192, 0.7439, 0.9889], ["O", "2a", 0, 0, 0], ["O", "4e", 0.0581, 0.0312, 0.2948], ["O", "4e", 0.1081, 0.2208, 0.6436], ["O", "4e", 0.2525, 0.6341, 0.3837], ["O", "4e", 0.2795, 0.6549, 0.0825], ["O", "4e", 0.3795, 0.06, 0.18], ["O", "4e", 0.3766, 0.1686, 0.9003], ["O", "4e", 0.4819, 0.1254, 0.6051]], "relaxed_in": "r²SCAN+D3", "starting_structure": "a measured one from the Crystallography Open Database", "before_relaxation": {"space_group": "P2_1/c", "cell": {"a": 6.819, "b": 9.591, "c": 10.53, "beta": 105.59}, "sites": [["Y", "4e", 0.2874, 0.023, 0.7232], ["Mo", "4e", 0.1211, 0.0951, 0.1561], ["Mo", "4e", 0.4183, 0.7432, 0.9887], ["O", "2a", 0, 0, 0], ["O", "4e", 0.0547, 0.028, 0.2933], ["O", "4e", 0.1112, 0.2242, 0.6464], ["O", "4e", 0.2545, 0.6345, 0.3824], ["O", "4e", 0.2776, 0.6528, 0.0796], ["O", "4e", 0.3781, 0.0569, 0.1832], ["O", "4e", 0.3824, 0.1682, 0.8995], ["O", "4e", 0.4782, 0.127, 0.6028]]}}, "measured": ["Measured at an unlisted temperature: a = 6.819 Å, b = 9.591 Å, c = 10.530 Å and β = 105.59° (Laufer et al., New Journal of Chemistry, 2013; COD 7054112). The relaxed volume is 1.1% smaller. In the measured cell, the relaxed fractional coordinates put every atom within 0.05 Å of its measured place."], "notes_on_the_results": {"notes": ["Relaxed Y₂Mo₄O₁₅: space group P2_1/c, 42 atoms in the primitive cell, 15.63 Å³ per atom, 4.06 g/cm³", "Neighbours: Y has 7 O at 2.25 to 2.35 Å. Mo1 has 5 O (4 at 1.74 to 1.87 and 1 at 2.46 Å). Mo2 has 4 O (1 at 1.75, 2 at 1.76 and 1 at 1.79 Å) [MoO₄ tetrahedron]. O1 has 2 Mo at 1.87 Å (180° apart). O2, O3, O5, O6, O7 and O8 have 1 Mo at 1.74 to 1.76 Å and 1 Y at 2.25 to 2.35 Å. O4 has 2 Mo at 1.79 and 2.46 Å and 1 Y at 2.31 Å. The shortest Y–Mo distance is 3.52 Å and Mo–Mo 3.74 Å.", "Formation energy: −2.609 eV per atom, from hcp Y (space group P6_3/mmc, ferromagnetic in r²SCAN+D3, unlike the real metal; the moments lower it by about 40 meV per atom), bcc Mo (space group Im-3m) and O₂ molecules.", "D3's coefficients for Mo aren't steady in this crystal. As its lengths go from 85% to 102%, their change moves D3's energy by 22 meV per atom, by the program s-dftd3. In our tests of HSE06+D3, crystals in which it moved by over 8 meV per atom typically came out 2% larger in volume than in r²SCAN+rVV10, and others 3% smaller. So this cell and its energy may be false.", "Magnetism: no moments survive from a start with parallel spins.", "Band gap (r²SCAN+D3): 3.77 eV, indirect, from the zone-boundary point k = (0.5, 0, −0.5) to Γ. The least direct gap is 3.81 eV, at the zone-boundary point k = (0.5, 0, 0). Here k is in the reciprocal axes of the conventional cell."], "on_the_method": {"caveats": ["D3's coefficients for Mo aren't steady in this crystal. As its lengths go from 85% to 102%, their change moves D3's energy by 22 meV per atom, by the program s-dftd3. In our tests of HSE06+D3, crystals in which it moved by over 8 meV per atom typically came out 2% larger in volume than in r²SCAN+rVV10, and others 3% smaller. So this cell and its energy may be false.", "D3's coefficients change steeply with this crystal's size, which may have given it a false cell, energy, modulus or magnetic order."]}}, "run_times": {"this_calculation": ["The learned potential PET-MAD, first guess at the structure, which DFT may not use (42 atoms): 17 s on 4 vCPUs (AMD EPYC).", "r²SCAN+D3 single point, 2 runs (42 atoms): 17 s (20 k-points, spin-polarised) and 20 s (60 k-points) on 16 vCPUs (AMD EPYC).", "r²SCAN+D3 relaxation (42 atoms, 20 k-points, 6 steps): 11 s on 16 vCPUs (AMD EPYC).", "r²SCAN+D3 single point with band energies, 2 runs (42 atoms, 20 k-points): 21 s (bands at 47 k-points) and 22 s (bands at 25 k-points) on 16 vCPUs.", "s-dftd3, D3 dispersion energies at several volumes (42 atoms): 1 s on 4 vCPUs (AMD EPYC).", "Together these used 25 vCPU-minutes."]}}